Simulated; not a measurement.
{"material": "amorphous SiO₂/largely crystalline HfO₂ with an oxide layer of 50% Al and 50% Y", "family": "dipole layers between amorphous silica and largely crystalline hafnia", "design": {"dopant": "Y", "codopant": "Al", "share": 50}, "added_cations_1e14_per_cm2": {"Al": 3.63, "Y": 3.63}, "method": "Learned potentials made this structure. NEP89 quenched the two films, and PET-MAD relaxed them, and then, with every mass set to 25 u, melted the middle of the stack at 5000 K, held it at 3200 K for 4.5 ps, cooled it to 1400 K in 9 ps and then to 100 K, and relaxed it. r²SCAN at 500 eV (PAW, Γ point, dipole correction) then relaxed it for up to 12 steps, towards 0.12 eV/Å. Atoms tagged 0 stayed where the potentials put them, and those tagged 2 moved as one body. The undoped stacks' and crystalline oxides' values were calculated beforehand in the DFT code, with the same PAW files. A threshold shift is the vacuum step of a blank, which is the same stack with a layer of HfO₂, less this stack's.", "check_against_measurements": "This method missed its check: for six elements, differences between mean shifts were 0.32 V off, where 0.25 was allowed and predicting no change gives 0.44. That supports a large change's direction, and not its size. The other quantities are unchecked. Measured with Al alone, in other stacks: +40 mV for each 10¹⁴/cm² (Suarez-Segovia et al., IEEE Electron Device Letters), and +0.12 V for 0.56 nm of its oxide (Zheng et al., IEEE Transactions on Electron Devices, 2022). Measured with Y alone, in other stacks: −0.14 V for 0.1 nm of its oxide, and −0.22 V for 0.7 nm (Zheng et al., IEEE Transactions on Electron Devices, 2022).", "limits": "There is no silicon channel, gate metal or fixed charge, and the layer was put at the interface by hand. The potentials have no explicit long-range electrostatics. PET-MAD's energies favour large dipoles more than r²SCAN's do, so it probably exaggerates differences between layers. The slab's free faces can set its gap. The melt's height is fixed by an assumed volume for each oxide, which the added thickness mostly repeats.", "note": "This is one small glass. Its step scatters from glass to glass by 0.6 to 1.2 V, depending on the layer, so only the mean of many is a prediction. A state's shares are as the DFT code divides it among the atoms, and another division would give other shares.", "zero_of_the_shifts": "The blank only adds HfO₂ to HfO₂, which should shift nothing, yet its vacuum step lies 0.26 ± 0.05 V from that of the stack with no layer, for an unknown cause. So the zero of these shifts is unsure by about that much, and those from the blank were mostly more negative than the measured ones. This layer's mean shift is negative from the blank and positive from the stack with no layer, so the calculation doesn't show which way it moves a threshold.", "threshold_shift_of_all_cells_V": {"mean": -0.181, "standard_error": 0.07, "cells": 128, "mean_from_the_stack_with_no_layer": 0.084}, "r2SCAN": {"vacuum_step_hafnia_less_silica_eV": -0.384, "slab_gap_eV": 3.907, "highest_filled_state_shares": {"Si": 0.0, "O": 0.95, "Hf": 0.04, "Al": 0.0, "Y": 0.0}, "lowest_empty_state_shares": {"Si": 0.0, "O": 0.4, "Hf": 0.6, "Al": 0.0, "Y": 0.0}, "threshold_shift_V": -1.144, "largest_force_left_eV_per_angstrom": 0.188, "dopants": {"Al": {"effective_coordination_number": 4.12, "oxygen_bond_angstrom": 1.792, "share_of_its_oxygens_on_Si": 0.25, "share_of_its_oxygens_on_Hf": 0.5}, "Y": {"effective_coordination_number": 5.19, "oxygen_bond_angstrom": 2.261, "share_of_its_oxygens_on_Si": 0.22, "share_of_its_oxygens_on_Hf": 0.61}}, "Si_O_Si_bridges": 45, "oxygens_on_one_Si": 6, "O_O_bonds": 0}, "structure_from_the_learned_potentials": {"cell_angstrom": [10.5, 10.5, 29.0], "elements": "Si O O O O O O O O O Si O Si O O Si Si Si O O O O Si O O O O O Si O O Si O O O Si Si O O O O O O O O Si O Si O O Si Si Si O Si Si Si Si O O Si O O Si O O O Si O O Si O O O Hf Hf Hf O O Hf Hf O O O O Hf O O O Hf O O Hf O O O Hf O O Hf Hf Hf O Hf O O O O Hf O Hf O O O Hf Hf O O O O Hf O Hf O Hf O O O O Hf O O O O O O O Hf O O O O Hf Hf O O O Al Al O O O Y O Al O O O Y Y O O Y Al", "tags": "10111111100010110000100100100100111111000100100010111111100011001100011121121111111122221112121212122121122122222111212221212212122211211121122211111111111111111111", "positions_angstrom": [[7.791, 4.069, 12.929], [1.604, 3.578, 8.666], [9.072, 1.506, 9.762], [0.159, 3.205, 10.861], [8.302, 5.496, 12.314], [8.111, 9.598, 9.785], [7.449, 0.13, 12.159], [3.266, 7.577, 8.531], [5.603, 9.44, 10.596], [5.848, 6.997, 9.029], [1.526, 3.075, 7.133], [8.261, 9.441, 5.402], [9.455, 2.193, 11.164], [1.726, 1.472, 7.068], [10.089, 7.143, 11.842], [1.063, 6.914, 11.202], [8.939, 3.014, 6.048], [4.393, 4.19, 7.075], [9.164, 0.213, 7.525], [5.529, 4.785, 6.017], [4.295, 1.232, 10.51], [5.599, 0.946, 6.23], [9.341, 0.075, 5.907], [0.637, 0.523, 14.51], [7.541, 5.536, 7.586], [2.897, 3.779, 6.469], [4.315, 2.471, 12.873], [0.413, 10.182, 5.645], [8.28, 0.438, 8.845], [2.199, 7.12, 12.402], [4.138, 5.215, 8.308], [7.196, 8.347, 6.034], [1.303, 5.454, 10.57], [7.473, 8.006, 11.922], [10.017, 1.172, 12.317], [0.907, 0.503, 12.89], [2.189, 8.653, 9.093], [8.3, 3.678, 14.381], [1.435, 9.415, 7.885], [3.192, 10.084, 5.997], [8.231, 4.339, 5.345], [8.222, 2.965, 11.813], [5.116, 2.912, 7.771], [6.744, 0.899, 8.56], [8.341, 6.678, 9.835], [7.1, 5.345, 6.027], [7.702, 2.66, 7.072], [7.386, 6.855, 8.53], [2.973, 9.585, 10.163], [7.171, 6.848, 5.346], [1.461, 3.89, 10.232], [4.322, 6.539, 9.181], [3.414, 2.025, 11.623], [6.201, 4.258, 12.738], [4.412, 10.259, 9.853], [8.57, 6.778, 11.432], [7.146, 9.539, 11.089], [1.708, 10.411, 6.629], [7.702, 8.119, 7.563], [9.097, 1.572, 5.256], [4.82, 3.89, 13.441], [3.756, 5.068, 13.047], [4.488, 10.1, 8.226], [6.295, 1.896, 7.369], [1.064, 7.914, 9.952], [0.847, 9.436, 12.565], [5.653, 8.899, 6.052], [4.717, 10.113, 6.617], [10.487, 3.394, 6.559], [2.804, 3.338, 10.92], [3.769, 6.53, 12.359], [4.087, 6.398, 10.775], [4.625, 5.982, 23.744], [0.967, 5.575, 20.056], [3.582, 3.554, 16.435], [6.064, 9.485, 22.217], [1.406, 5.938, 16.64], [1.066, 2.61, 20.051], [2.493, 9.065, 15.3], [8.01, 1.346, 19.752], [8.294, 8.198, 19.418], [6.694, 0.948, 18.363], [3.337, 8.909, 19.095], [3.278, 6.174, 19.455], [2.183, 5.984, 23.692], [0.813, 2.484, 22.212], [9.875, 9.484, 23.743], [4.949, 0.735, 21.926], [5.732, 5.997, 17.699], [3.147, 9.527, 17.129], [8.852, 10.078, 19.587], [10.198, 7.734, 21.929], [2.746, 4.182, 19.672], [4.95, 7.733, 21.93], [10.034, 5.397, 17.182], [10.199, 4.235, 21.928], [1.856, 0.86, 19.575], [2.183, 2.484, 23.685], [4.739, 3.482, 18.118], [8.729, 4.232, 23.32], [6.066, 2.484, 22.222], [6.626, 4.471, 18.839], [9.875, 5.983, 23.743], [0.905, 8.51, 14.335], [8.163, 5.842, 19.264], [4.949, 4.232, 21.929], [2.225, 0.731, 21.73], [5.809, 5.917, 20.172], [0.814, 5.984, 22.217], [2.183, 9.487, 23.69], [3.477, 4.231, 23.318], [7.434, 2.486, 23.699], [7.477, 4.229, 21.736], [6.202, 2.593, 20.059], [9.795, 4.842, 19.073], [1.621, 7.675, 19.537], [7.477, 0.739, 21.737], [8.905, 3.084, 19.409], [7.476, 7.733, 21.736], [4.624, 9.483, 23.741], [3.477, 0.732, 23.315], [1.574, 0.479, 17.547], [6.063, 5.982, 22.219], [7.502, 3.841, 17.187], [3.478, 7.732, 23.319], [7.434, 9.487, 23.69], [6.225, 8.787, 19.786], [2.227, 4.235, 21.731], [1.059, 9.566, 20.159], [8.728, 7.733, 23.32], [9.877, 2.482, 23.741], [10.198, 0.733, 21.925], [0.51, 6.639, 15.01], [2.015, 4.216, 17.825], [4.624, 2.481, 23.744], [3.523, 1.946, 19.598], [9.937, 2.285, 16.375], [4.959, 7.406, 19.062], [7.434, 5.985, 23.692], [7.833, 8.313, 17.46], [9.546, 8.842, 14.954], [2.226, 7.733, 21.735], [0.814, 9.484, 22.216], [8.729, 0.733, 23.32], [2.199, 1.174, 12.247], [4.433, 0.604, 17.314], [2.326, 2.376, 15.656], [6.515, 7.918, 13.573], [5.084, 1.751, 18.701], [10.152, 7.503, 19.102], [5.024, 3.883, 15.04], [7.051, 6.674, 14.697], [8.8, 7.008, 15.991], [1.812, 7.648, 17.478], [0.904, 1.467, 16.088], [6.729, 9.329, 14.538], [7.534, 1.224, 15.639], [4.827, 8.325, 16.945], [8.474, 0.153, 14.081], [5.126, 6.448, 15.743], [3.166, 5.453, 15.849], [4.834, 7.417, 13.213], [6.466, 10.032, 16.699], [8.31, 2.813, 15.99]]}, "structure_after_r2SCAN": {"cell_angstrom": [10.5, 10.5, 29.0], "elements": "Si O O O O O O O O O Si O Si O O Si Si Si O O O O Si O O O O O Si O O Si O O O Si Si O O O O O O O O Si O Si O O Si Si Si O Si Si Si Si O O Si O O Si O O O Si O O Si O O O Hf Hf Hf O O Hf Hf O O O O Hf O O O Hf O O Hf O O O Hf O O Hf Hf Hf O Hf O O O O Hf O Hf O O O Hf Hf O O O O Hf O Hf O Hf O O O O Hf O O O O O O O Hf O O O O Hf Hf O O O Al Al O O O Y O Al O O O Y Y O O Y Al", "tags": "10111111100010110000100100100100111111000100100010111111100011001100011121121111111122221112121212122121122122222111212221212212122211211121122211111111111111111111", "positions_angstrom": [[7.433, 4.088, 12.785], [1.604, 3.578, 8.666], [9.034, 1.563, 9.691], [-0.25, 3.593, 10.6], [8.026, 5.546, 12.334], [8.109, 9.611, 9.792], [7.549, 0.194, 12.15], [3.23, 7.556, 8.434], [5.601, 9.558, 10.637], [5.848, 6.997, 9.029], [1.526, 3.075, 7.133], [8.261, 9.441, 5.402], [9.264, 2.4, 11.042], [1.726, 1.472, 7.068], [9.99, 7.033, 11.816], [0.946, 6.927, 11.101], [8.939, 3.014, 6.048], [4.393, 4.19, 7.075], [9.164, 0.213, 7.525], [5.529, 4.785, 6.017], [4.066, 1.232, 10.436], [5.599, 0.946, 6.23], [9.341, 0.075, 5.907], [0.229, 0.389, 14.305], [7.541, 5.536, 7.586], [2.897, 3.779, 6.469], [4.08, 2.413, 12.804], [0.413, 10.182, 5.645], [8.28, 0.438, 8.845], [2.052, 7.221, 12.28], [4.138, 5.215, 8.308], [7.196, 8.347, 6.034], [1.342, 5.512, 10.462], [7.388, 8.039, 11.915], [10.007, 1.543, 12.183], [0.596, 0.466, 12.713], [2.159, 8.602, 9.062], [7.762, 3.576, 14.244], [1.435, 9.415, 7.885], [3.192, 10.084, 5.997], [8.231, 4.339, 5.345], [7.933, 3.057, 11.627], [5.116, 2.912, 7.771], [6.744, 0.899, 8.56], [8.316, 6.674, 9.836], [7.1, 5.345, 6.027], [7.702, 2.66, 7.072], [7.386, 6.855, 8.53], [2.988, 9.447, 10.162], [7.171, 6.848, 5.346], [1.252, 3.938, 10.185], [4.306, 6.564, 9.13], [3.142, 1.883, 11.614], [5.858, 4.308, 12.509], [4.363, 10.25, 9.852], [8.435, 6.777, 11.44], [7.158, 9.6, 11.115], [1.708, 10.411, 6.629], [7.702, 8.119, 7.563], [9.097, 1.572, 5.256], [4.507, 3.896, 13.26], [3.436, 5.057, 12.836], [4.488, 10.1, 8.226], [6.295, 1.896, 7.369], [0.946, 7.919, 9.849], [0.265, 9.459, 12.282], [5.653, 8.899, 6.052], [4.717, 10.113, 6.617], [10.487, 3.394, 6.559], [2.352, 3.154, 11.039], [3.574, 6.557, 12.246], [4.017, 6.471, 10.703], [3.568, 5.812, 23.431], [-0.049, 5.417, 19.65], [3.036, 3.523, 16.132], [5.006, 9.315, 21.904], [0.789, 5.773, 16.219], [0.141, 2.471, 19.658], [1.92, 8.856, 14.962], [7.091, 1.041, 19.557], [7.326, 7.944, 19.267], [5.842, 0.707, 18.138], [2.405, 8.717, 18.804], [2.359, 6.031, 19.22], [1.126, 5.814, 23.38], [-0.244, 2.314, 21.899], [8.818, 9.314, 23.431], [3.892, 0.565, 21.613], [4.934, 5.749, 17.499], [2.352, 9.323, 16.839], [7.904, 9.763, 19.56], [9.141, 7.564, 21.616], [1.741, 4.106, 19.403], [3.893, 7.563, 21.618], [9.47, 5.23, 16.867], [9.142, 4.065, 21.615], [1.016, 0.74, 19.265], [1.126, 2.314, 23.372], [4.31, 3.18, 17.624], [7.672, 4.062, 23.008], [5.009, 2.314, 21.909], [5.801, 4.306, 18.724], [8.818, 5.813, 23.431], [0.297, 8.412, 14.031], [7.456, 5.606, 19.143], [3.892, 4.062, 21.617], [1.168, 0.561, 21.417], [4.932, 5.761, 19.883], [-0.243, 5.815, 21.905], [1.126, 9.317, 23.378], [2.42, 4.061, 23.005], [6.377, 2.316, 23.387], [6.42, 4.059, 21.424], [5.272, 2.4, 19.794], [8.868, 4.401, 18.61], [0.609, 7.555, 19.17], [6.42, 0.569, 21.424], [8.054, 2.711, 19.329], [6.419, 7.563, 21.423], [3.567, 9.313, 23.428], [2.42, 0.562, 23.003], [0.843, 0.352, 17.24], [5.006, 5.812, 21.907], [7.211, 3.83, 17.208], [2.421, 7.562, 23.006], [6.377, 9.317, 23.378], [5.22, 8.638, 19.555], [1.17, 4.065, 21.419], [0.124, 9.435, 19.821], [7.671, 7.563, 23.007], [8.82, 2.312, 23.428], [9.141, 0.563, 21.613], [-0.063, 6.54, 14.635], [1.441, 4.065, 17.447], [3.567, 2.311, 23.431], [2.648, 1.916, 19.213], [9.298, 2.017, 15.929], [4.033, 7.255, 18.757], [6.377, 5.815, 23.38], [6.817, 8.202, 17.332], [9.098, 8.871, 14.952], [1.169, 7.563, 21.422], [-0.243, 9.314, 21.903], [7.672, 0.563, 23.008], [2.086, 0.86, 12.258], [3.623, 0.38, 17.06], [1.799, 2.317, 15.34], [6.312, 7.894, 13.541], [4.255, 1.567, 18.394], [9.19, 7.546, 18.484], [4.643, 3.96, 14.86], [6.743, 6.703, 14.732], [8.384, 7.166, 16.193], [0.973, 7.486, 17.13], [0.398, 1.393, 15.8], [6.339, 9.407, 14.343], [6.791, 1.263, 15.605], [4.036, 8.125, 16.729], [8.138, 0.304, 14.252], [4.684, 6.333, 15.509], [2.634, 5.412, 15.559], [4.644, 7.363, 13.149], [5.643, 9.938, 16.41], [7.692, 2.784, 15.855]]}, "run_times": ["melt and quench of 2 cells with the learned potential PET-MAD, 64 runs (164 atoms): 1,967 to 5,320 s each on 4 vCPUs (AMD EPYC, Intel Xeon).", "r²SCAN relaxation, 128 runs (164 atoms): 101 to 835 s each on 16 vCPUs (AMD EPYC, Intel Xeon).", "HSE06 single point, 4 runs (164 atoms): 487 to 615 s each on 16 vCPUs (AMD EPYC)."]}